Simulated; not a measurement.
{"formula": "V3PtC", "space_group": "R-3m", "property": "magnetic ground state among collinear orders", "method": {"name": "r²SCAN", "program": "dft", "known_error": "On metals of V to Ni other than oxides and halides in our tests, it told rightly whether a magnet has a net moment or is an antiferromagnet in 82 of 96, made strong magnets' net moments 14% too large on average, and gave moments to 13 of 22 that have no magnetic order. Its competing phases and elements may have used any of our builds. Put on one zero, their energies agreed within 0.13 meV per atom in nine of ten, but about one magnetic run in fifty ended in another state."}, "notes": ["The moments are spins alone, and a site's is that within a sphere whose radius is about 0.4 of its atom's shortest bond.", "A label such as C2 counts that element's sites, in the structure's order.", "Plain r²SCAN's moments in the antiferromagnetic metals that we tested were about right where the measured ones are large, but 1 to 2 μB too high where those are about 2 μB or less. Plain r²SCAN also gives moments, small or large, to many metals that have no magnetic order."], "caution": "Some of these results are doubtful; see the notes after them.", "values": {"magnetic_order": "antiferromagnetic", "kind_of_order_is_decided_in_this_method": true, "net_moment_μB_per_formula_unit": 0.0, "site_moments_μB": {"V": [0.65, -0.65], "Pt": [0.06, -0.06], "C2": [0.09, -0.09]}, "with_spin_orbit": {"sizes_of_spin_moments_μB": {"V": 0.65}}, "without_it_on_the_same_k_points": {"sizes_of_spin_moments_μB": {"V": 0.65}}, "list_of_orders": [{"order": "the ground state's order (spins opposed in 1/4 of the V–V pairs at 2.80 Å and half of the other V–V pairs at 3.96 Å)", "energy_meV_per_magnetic_atom": -19.7}, {"order": "spins opposed in 1/3 of the V–V pairs at 2.80 Å and 2/3 of the other V–V pairs at 3.96 Å", "energy_meV_per_magnetic_atom": -6.5}, {"order": "spins opposed in half of the V–V pairs at 2.80 Å and 1/3 of the other V–V pairs at 3.96 Å", "energy_meV_per_magnetic_atom": -5.9}, {"order": "parallel spins", "energy_meV_per_magnetic_atom": 0}]}, "structure": {"cell": {"a": 5.625, "c": 13.627}, "sites": [["V", "18h", 0.1666, 0.8334, 0.0842], ["Pt", "6c", 0, 0, 0.2515], ["C", "3a", 0, 0, 0], ["C", "3b", 0, 0, 0.5]], "relaxed_in": "r²SCAN", "starting_structure": "a calculated one from the Open Quantum Materials Database"}, "ground_state": {"method": "r²SCAN", "program": "dft", "energy_above_hull_meV_per_atom": 65}, "notes_on_the_results": {"notes": ["The values with spin–orbit coupling rest on a further run, with no atom moved and the spins started at 35° to c. All the others leave it out.", "By their coarse meshes of k-points, the list's energies can be several meV off.", "The crystal's structure is within 0.1 Å of space group Pm-3m.", "The crystal's relaxation began in space group Imma with 10 atoms in the primitive cell, and didn't keep that symmetry, though it ended within 0.03 Å of some that it had lacked.", "Spins are parallel out to 2.77 Å, and opposed in 1/3 of the V–V pairs at 2.81 Å and in half at 3.96 Å. The spins form (001) layers 2.3 Å apart, two up and two down.", "This is the lowest state found from 12 collinear starts. The list's distances and energies, per V, are from rougher runs with fewer k-points, on the structure relaxed from parallel spins. With the two compared states relaxed and with the full k-points, this state lies 23 meV per V below parallel spins. The list leaves out further states, from +7.3 up.", "The starting and relaxed structures are both distorted forms of one more symmetric crystal, but about different axes of it. The given structure, and any values by direction, are those of one domain of that distortion. A mixture of domains, or warmth, could average the distortion out."]}}